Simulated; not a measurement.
{"formula": "ZnInGaO4", "space_group": "R3m", "property": "point defect", "of": {"defect": "interstitial K"}, "method": {"name": "r²SCAN supercell at one k-point, searched from several starting structures in PBEsol, relaxed in VASP, given its energies by single points in our DFT code, corrected for its size, and set against HSE06's band edges, with VASP's changes of energy in a larger supercell of 175 atoms", "program": "VASP 6.6.1 for the supercells' structures, with our DFT code for their energies, our DFT code for the band edges and the permittivity, and pydefect 0.10.1 for the correction", "known_error": "This sort of defect wasn't checked systematically, but donors' levels deeper than 0.1 eV were 0.4 eV from measured ones on average, and anion vacancies' 0.6 eV; formation energies were 0.5 eV off for Schottky and Frenkel pairs, nearly all in halides, and a like calculation of neutral oxygen vacancies was 0.8 eV off; those tests had no larger supercell. All those tests but the oxygen vacancies' had VASP's energies for the supercells, and not our DFT code's. The cells weren't relaxed again in our DFT code, which would usually change the energies only slightly."}, "notes": ["Charges from +1 to −1 were calculated, in a supercell of 63 atoms whose images lie 9.9 Å apart. There, at one mean-value k-point, away from Γ, VASP relaxed 21 defect structures with PBEsol, and then, with r²SCAN, the best at each charge that the defect held. A relaxation stops, often at its first step in the second functional, once it is predicted to gain under 4 meV more in the first or 8 meV in the second, and that gain is counted. One that runs out of steps may have up to 50 meV left. The size correction (after Kumagai and Oba) uses a static permittivity of 9.4 to 13.0 by axis.", "O₂ is taken as no richer than at 1000 K and 1 bar, and all else is at 0 K.", "Only its likeliest places were calculated, so a lower one may have been missed. Only the nearest neighbours are listed, so longer bonds may be left out. HSE06 often makes so wide a gap too narrow, by a few tenths of an eV or, in the widest, by over 2 eV, so levels may lie further from one edge or both than is given, and one just inside the true gap may be missed. The edges' error also passes into the formation energies of charged states, and of those with a shallow or localised carrier.", "The remaining notes are on the crystal's structure and ground state.", "The gap of an oxide of Zn, Cd, In or tetravalent Sn in r²SCAN is often half the real one."], "values": {"host_band_gap_eV": 3.01, "stable_charges": [1, 0], "transition_levels": [{"charges": "+1/0", "above_valence_band_eV": 2.98, "below_conduction_band_eV": 0.03, "kind": "shallow donor"}], "formation_energy_with_fermi_level_at_valence_band_top_eV": {"+1": 1.37, "0": 4.35}, "formation_energy_with_fermi_level_in_mid_gap_eV": 2.88, "growth_for_these_energies": {"favours_the_defect": "most", "chemical_potentials_from_elements_at_0_K_eV": {"K": -1.25}, "in_equilibrium_with": ["the phases into which the crystal would decompose, in its place", "solid In₂O₃ from the Materials Project", "solid ZnO from the Materials Project", "solid ZnGa₂O₄ from the Materials Project", "solid InO from Alexandria", "solid KGaO₂ from the Materials Project"]}}, "structure": {"cell": {"a": 3.311, "c": 25.764}, "sites": [["Zn", "3a", 0, 0, 0], ["In", "3a", 0, 0, 0.2157], ["Ga", "3a", 0, 0, 0.4316], ["O", "3a", 0, 0, 0.0977], ["O", "3a", 0, 0, 0.3553], ["O", "3a", 0, 0, 0.5074], ["O", "3a", 0, 0, 0.9235]], "relaxed_in": "r²SCAN", "starting_structure": "a calculated one from the Materials Project"}, "ground_state": {"method": "r²SCAN", "program": "our DFT code", "energy_above_hull_meV_per_atom": 22, "magnetic_order": "none"}, "notes_on_the_results": {"notes": ["Aligned by the mean electrostatic potential, HSE06's valence-band top lies 0.96 eV below r²SCAN's, and its conduction-band bottom 0.29 eV above r²SCAN's, whose gap is 1.76 eV with the supercell's settings. Unless it is said below, a deep level stays put while those edges move, so its depth changes by that edge's shift.", "The formation energies and levels are from single points in our DFT code with r²SCAN, at the same k-point, on the structures that VASP relaxed: the perfect cell's and the defect's at a charge of +1. The elements' energies are our DFT code's too, as the chemical potentials are. The structures, the spins, the orbitals that decide which states count, the band masses and the changes in the larger supercell are VASP's. So are r²SCAN's own gap and band edges above.", "With r²SCAN, VASP also relaxed the states that are stable or nearly so in a larger supercell, of 175 atoms whose images lie 12.8 Å apart, and corrected them likewise. That changed their energies by −0.46 eV at +1. The results include those changes, while the structures and any other state's energy are the first cell's. Counting from the valence-band top, the first cell alone gave (+1/0) shallow, about 0.029 eV from the conduction-band bottom by a hydrogen-like model. A still larger cell might move the formation energy by up to as much again, either way.", "The level (+1/0) is shallow: no deeper state of its electron was found by a search that began in PBEsol, and a hydrogen-like model with a calculated band mass of 0.23 free-electron masses binds it by roughly 0.029 eV.", "At a charge of +1, it has 4 O at 2.30 to 2.73 Å and 2 Zn at 2.52 to 2.60 Å, and one Zn atom has moved 1.7 Å away from it.", "These energies put the crystal 22 meV per atom above its competing phases of other formulas, which is within the functional's error, so it is taken as level with them, which narrows the chemical potentials' range or fixes them. From its element at 0 K, whatever else that would form, it costs 1.25 eV less.", "The functionals r²SCAN, HSE06 and DD-RSH-CAM agree that this defect can turn positive (a donor level), and that it is stable at a charge of +1 and 0. A level counts here however deep it is, and needn't dope the crystal. The one level that can be compared is (+1/0): r²SCAN, HSE06 and DD-RSH-CAM make it shallow by the same hydrogen-like model, and differ by under 1% of the gap. These results aren't independent: each hybrid starts from r²SCAN's structures and spins and tries no other charge, and r²SCAN takes HSE06's band edges. The programs differ too, since r²SCAN's energies are our DFT code's and a hybrid's are VASP's, which can account for part of any disagreement."]}, "run_times": {"this_property": ["Our DFT code, r²SCAN single point, 3 runs: from 4 s (7 atoms, 121 k-points) to 2.2 min (64 atoms, 1 k-point, charged cell) on 4 vCPUs, summing to 2.5 min.", "Our DFT code, HSE06 single point with band energies (7 atoms, 121 k-points, bands at 3 k-points): 31 s on 16 vCPUs (AMD EPYC).", "Our DFT code, r²SCAN single point with band energies (7 atoms, 432 k-points, bands at 4 k-points): 5 s on 4 vCPUs (AMD EPYC).", "Our DFT code, r²SCAN DFPT Γ-point phonons, permittivity and Born charges with their ground state (7 atoms, 256 k-points, further k-points of its own for the field's response): 15 s on 16 vCPUs (AMD EPYC).", "pydefect, finite-size charge corrections, 21 runs: 2 to 3 s each on 4 vCPUs (AMD EPYC), summing to 51 s.", "Its runs, timed or not, include those on the perfect crystal, and any on an element, but not those behind its hull of competing phases."]}}